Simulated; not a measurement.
{"step": "AlH2(N(CH3)2)* → AlH2* + N(CH3)2*", "face": "γ-TiAl(110)", "about": "Part of a network of reactions for the thermal atomic layer deposition of TiAl on itself. The slab was cut from the crystal at rev-vdW-DF2's lattice (a = 2.808, c = 4.064 Å), and is 8.4 Å thick, with its lowest 57% of atoms held and Al outermost. Its indices are those of the usual four-atom cell, whose a is √2 times that one. In rev-vdW-DF2 it had the lowest surface energy, by only 1 to 3%, of 8 endings of 5 low-index faces that aren't polar, each in its smallest cell, at chemical potentials midway between those of the film's equilibria with its two neighbouring solids. In rev-vdW-DF2's tests of this slab with Cl, CO and an adatom, a finer k-mesh than the energies' moved an energy of adsorption by up to 0.02 eV (1.3%), a wider cell (where the site was the same) by 0.02 eV (1.4%), and more held layers by 0.09 eV (6.0%), where the percentages are of those energies' mean size. The film is taken to be this form of the crystal, though it may grow in another, or be amorphous. The clean slab has no moment in rev-vdW-DF2, but r²SCAN+rVV10 has a magnetic state that is 5 meV an atom lower, which isn't used.", "method": "Plane-wave PAW DFT in our DFT code. rev-vdW-DF2 made the structures and vibrations, from starts that learned potentials proposed, and r²SCAN+rVV10, optB88-vdW and RPBE are single points on those structures. optB88-vdW is close kin to rev-vdW-DF2, so their agreement shows little, and RPBE has no dispersion, so it binds large fragments too weakly. A star marks what is adsorbed. Each fragment is alone in its cell on a clean face, where a film that grows is crowded and rough. Energies are electronic, with no zero-point energy unless they say so. The slab is Al48Ti36, with its lowest 48 atoms held, in a cell of 1.37 nm² by 25 Å, with a dipole correction. Its k-mesh is 2×2 shifted for structures and 3×3 for energies, which are extrapolated from a Gaussian smearing of 0.2 eV. Each energy had a search for lower electronic states. rev-vdW-DF2's also tested for a magnet, and the other methods have spin only where it found one. Wavenumbers are with the slab held still, so by the reduced mass the stretch of a bond to one of its atoms is too low, by up to about half where that atom is much the lighter. Reactants and products are each at their lowest found, and apart, from runs that aren't among those timed here. Free molecules and solids were relaxed in rev-vdW-DF2 too, in cells and meshes of their own, and each method has one cutoff for them and the slab. Atoms count as bonded within 1.22 times the sum of their covalent radii plus 0.1 Å, and hollows of different stacking aren't told apart.", "search": "The learned potential PET-MAD began 18 scans and 40 guesses with the bonds half made, and refined the lowest, which it also tried at 24 other places. Another learned potential climbed from 32 copies of the lowest tops. DFT tried 2 of the lowest paths, and a lower one may exist. Moves between sites and conformers are taken to be faster than the step. One calculator jumped between all these structures, which is the likely cause of any warning on its trajectory's energy.", "known_errors": ["Against 15 barriers of small molecules on Ru, Rh, Ir and NiAl, derived from measurements (three are those of functionals that match molecular beams, one of them RPBE), the mean absolute error was 0.41 eV (46% of the mean size) in rev-vdW-DF2, 0.50 (55%) in r²SCAN+rVV10, 0.35 (39%) in optB88-vdW and 0.16 (18%) in RPBE. On average rev-vdW-DF2 put the 7 from the gas 0.56 eV (77%) too low, the 5 splittings on the surface 0.29 eV (31%) too low and the 3 recombinations 0.28 eV (22%) too high. In rev-vdW-DF2, 29 differences between them of over 0.2 eV (0.87 on average) were 58% off, and 86% had the right sign. So rev-vdW-DF2 missed our pass mark (0.2 eV and 25%, with differences under 50% off and 85% right in sign). RPBE met it. Trends between faces are barely tested. No measured case had a halogen, a precursor or a large ligand, or was on Mo or a silicide.", "In all 26 whole reactions that were checked against tabulated enthalpies (of metal halides, carbonyls and RuO₄), all four methods put the way from the gaseous precursor to the film too far uphill, by a mean 1.6 to 1.9 eV a molecule (47% to 57% of the mean size). Their spread doesn't show this error, and how it's shared among the steps is unknown.", "A random 162 steps were searched again on PET-MAD alone, about three times as hard and from another seed. In rev-vdW-DF2 its top was over 0.1 eV lower (about 14% of a typical barrier) in 24, and that much higher in 11. Only 10 of the lower ones were converged saddles that lead to the products, and those were at most 0.5 eV lower.", "As a test of the program alone, VASP made r²SCAN+rVV10 single points on the same structures for 1099 steps of smaller fragments without spin. Its barriers differed from our DFT code's by a mean 0.004 eV (0.6% of their mean size), and by at most 0.03."], "outcome": "The top is a saddle that was converged on DFT's forces, with a negative curvature along its mode. DFT relaxations from its two sides gave the structures before and after it. Those could stop at 0.05 eV/Å, so either may be a shelf and no true minimum.", "top_above_the_reactants_eV": {"rev-vdW-DF2": 0.84, "r²SCAN+rVV10": 0.94, "optB88-vdW": 0.85, "RPBE": 0.81, "range": "0.13 eV, 15% of their mean size (0.10 eV without RPBE)"}, "top_above_the_free_molecule_eV": {"rev-vdW-DF2": -1.43, "r²SCAN+rVV10": -1.61, "optB88-vdW": -1.4, "RPBE": -0.68, "range": "0.93 eV, 73% of their mean size (0.21 eV without RPBE)", "signs": "agree"}, "reaction_energy_eV": {"rev-vdW-DF2": 0.32, "r²SCAN+rVV10": 0.39, "optB88-vdW": 0.35, "RPBE": 0.38, "range": "0.07 eV, 19% of their mean size (0.07 eV without RPBE)", "signs": "agree"}, "rates": {"about": "By transition-state theory, at kT/h over the highest in free energy of the top and the two sides, with no tunnelling, diffusion or count of equivalent paths. Where two fragments meet, a constant is per site, and is to be multiplied by both coverages. The adsorbate's atoms vibrate harmonically on a rigid slab, with imaginary modes and those under 50 cm⁻¹ raised to that, which understates the entropy of what is loosely bound.", "°C": [200, 300, 400], "forward": {"rev-vdW-DF2_zero_point_change_to_the_top_eV": -0.05, "rev-vdW-DF2_prefactor_over_the_top_at_300_°C_per_s": "1.6e+13", "log10_rate_constant_per_s": {"rev-vdW-DF2": [4.8, 6.3, 7.4], "r²SCAN+rVV10": [3.7, 5.4, 6.6], "optB88-vdW": [4.7, 6.2, 7.3], "RPBE": [5.1, 6.6, 7.6], "range": [1.4, 1.2, 1.0], "range_without_RPBE": [1.1, 0.9, 0.8]}}, "backward": {"rev-vdW-DF2_zero_point_change_to_the_top_eV": -0.03, "rev-vdW-DF2_prefactor_over_the_top_at_300_°C_per_s": "8.9e+12", "log10_rate_constant_per_s": {"rev-vdW-DF2": [7.8, 8.7, 9.3], "r²SCAN+rVV10": [7.3, 8.3, 9.0], "optB88-vdW": [7.9, 8.8, 9.4], "RPBE": [8.6, 9.4, 9.9], "range": [1.3, 1.1, 0.9], "range_without_RPBE": [0.6, 0.5, 0.4]}}, "from_the_gas": {"about": "Of an ideal gas that is trapped at every collision, and then either leaves or takes this step, on 15 sites a nm².", "collisions_per_site_and_s_at_10_Pa": [9400.0, 8600.0, 7900.0], "log10_chance_per_collision": {"rev-vdW-DF2": [0.0, 0.0, 0.0], "r²SCAN+rVV10": [0.0, 0.0, 0.0], "optB88-vdW": [0.0, 0.0, 0.0], "RPBE": [0.0, 0.0, -0.2], "range": [0.0, 0.0, 0.2], "range_without_RPBE": [0.0, 0.0, 0.0]}}}, "in_rev-vdW-DF2": {"apart": {"AlH2(N(CH3)2)*": "Al to 4 Al and 1 Ti; N to 1 Al; H to 1 Al", "AlH2*": "Al to 4 Al and 1 Ti; H to 1 Al", "N(CH3)2*": "N to 2 Al"}, "along_the_path": {"before": {"eV_against_the_top_on_the_structures_mesh": -0.8, "parting_Al1–N6_Å": 2.0, "bonded": "Al to 3 Al and 1 Ti; N to 1 Al; H to 1 Al"}, "top": {"eV_against_the_top_on_the_structures_mesh": 0.0, "parting_Al1–N6_Å": 3.2, "bonded": "Al to 3 Al and 1 Ti; N to 1 Al; H to 1 Al"}, "after": {"eV_against_the_top_on_the_structures_mesh": -0.53, "parting_Al1–N6_Å": 3.9, "bonded": "Al to 3 Al and 1 Ti; N to 2 Al; H to 1 Al"}}, "at_the_top": {"bonds_to_the_slab_Å": {"Al1–Al(s)": [2.58, 2.82, 2.9], "Al1–Ti(s)": [2.65], "N6–Al(s)": [1.88], "H11–Al(s)": [1.73]}, "own_bonds_Å": {"C2–N6": 1.46, "N6–C7": 1.46, "Al1–H11": 1.82, "Al1–H12": 1.6}, "bader_charge_e": -1.42, "bader_charges_e": {"Al1": 0.9, "C2": 0.33, "N6": -1.36, "C7": 0.32}, "work_function_eV": {"clean": 4.29, "with_it": 4.29}, "d_band_centre_of_the_bonded_atoms_when_clean_eV": 1.13, "largest_move_of_a_slab_atom_Å": 0.26, "wavenumbers_cm-1": "99i 76 98 122 146 205 217 231 258 268 287 392 465 487 512 932 1035 1044 1064 1109 1133 1220 1350 1384 1404 1412 1425 1433 1454 1818 2860 2864 2897 2904 2979 2982", "structure_Å": "Al1 0.00 0.00 1.33; C2 -3.08 -2.34 2.81; H3 -3.42 -3.31 3.21; H4 -3.91 -1.89 2.25; H5 -2.86 -1.68 3.68; N6 -1.91 -2.49 1.96; C7 -0.80 -3.06 2.71; H8 -1.05 -4.07 3.10; H9 0.09 -3.16 2.07; H10 -0.54 -2.43 3.58; H11 -1.54 0.85 1.78; H12 0.59 -0.14 2.81; Ti(s) 0.14 -0.47 -1.28; Al(s) -1.89 -1.87 0.19; Al(s) 2.31 0.93 -0.01; Al(s) -2.07 0.98 0.14"}}, "notes": ["No barrier was sought between the gas and its adsorbed state."], "run_times": ["a search for a fragment's poses with the learned potential PET-MAD (96 atoms): 486 s on 16 vCPUs (AMD EPYC).", "a search for a step's saddles with the learned potential PET-MAD (96 atoms): 1,645 s on 16 vCPUs (AMD EPYC).", "rev-vdW-DF2 search for a saddle and its ends in our DFT code, with the learned potential PET-MAD choosing the steps (96 atoms): 521 s on 16 vCPUs (AMD EPYC).", "rev-vdW-DF2 relaxation of a slab in our DFT code (84 atoms): 24 s on 16 vCPUs (AMD EPYC).", "rev-vdW-DF2 single point on a slab in our DFT code, with a search for lower electronic states, 3 runs (84 to 96 atoms): 22 to 285 s each on 16 vCPUs (AMD EPYC).", "r²SCAN+rVV10 single point on a slab in our DFT code, with a search for lower electronic states, 2 runs (84 to 96 atoms): 85 to 129 s each on 16 vCPUs (AMD EPYC).", "optB88-vdW single point on a slab in our DFT code, with a search for lower electronic states, 2 runs (84 to 96 atoms): 35 to 50 s each on 16 vCPUs (AMD EPYC).", "RPBE single point on a slab in our DFT code, with a search for lower electronic states, 2 runs (84 to 96 atoms): 26 to 37 s each on 16 vCPUs (AMD EPYC).", "searches for saddles and their ends with a learned potential, and not DFT (96 atoms): 16 s on one shared H100.", "rev-vdW-DF2 force constants of an adsorbate by finite differences in our DFT code, 2 runs (96 atoms): 1,013 to 1,857 s each on 16 vCPUs (Intel Xeon)."]}